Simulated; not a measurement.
{"formula": "LiTlSiF6", "space_group": "P312", "property": "spin–orbit splittings at the band edges", "method": {"name": "r²SCAN with spin–orbit coupling", "program": "dft", "known_error": "In our tests on 11 semiconductors with no atom heavier than tellurium, r²SCAN's split-off energies were typically 5% under the measured ones (in Carrier and Wei, arXiv:cond-mat/0403409), while its gaps are usually too narrow, and its spin splittings have had only one test against measurement (Sakano et al., arXiv:1205.3005)."}, "notes": ["The bands, and so the gap, were made self-consistent with spin–orbit coupling, with no atom moved.", "Coordinates of k are in the reciprocal axes of the conventional cell.", "The remaining notes are on the crystal's structure and ground state.", "Without spin–orbit coupling, the gap in r²SCAN of a halide of Tl or Pb is typically about 10% too narrow.", "With spin–orbit coupling a gap in r²SCAN is usually too narrow, so it needn't be nearer the real one than the gap without."], "values": {"r²SCAN_gap_without_the_coupling_eV": 5.56, "r²SCAN_gap_with_the_coupling_eV": 5.29, "valence_top_at": "near k = (0.33, 0.33, 0.17)", "conduction_bottom_at": "near k = (0.5, 0, 0.02)", "valence_spin_splitting_meV": 2, "conduction_spin_splitting_meV": 4, "conduction_spin_splitting_coefficient_α_eV_Å": 0.09}, "structure": {"cell": {"a": 5.007, "c": 6.041}, "sites": [["Li", "1a", 0, 0, 0], ["Tl", "1d", "1/3", "2/3", 0.5], ["Si", "1e", "2/3", "1/3", 0], ["F", "6l", 0.3805, 0.0649, 0.8387]], "relaxed_in": "r²SCAN", "starting_structure": "a calculated one from the Alexandria database"}, "ground_state": {"method": "r²SCAN", "program": "dft", "energy_above_hull_meV_per_atom": 19, "magnetic_order": "none"}, "notes_on_the_results": {"notes": ["Without the coupling, neither edge is a threefold level that lies clear of the other bands, so no split-off energy is given.", "Spins at the valence edge: the band's two branches lie 2.1 meV apart. The edge is a valley away from the k-points at which time reversal makes them meet, so it has no linear coefficient.", "Spins at the conduction edge: the band's two branches lie 4.1 meV apart. The edge lies 0.022 Å⁻¹ from M, where time reversal makes them meet, and 1.1 meV lower than the band there. Near M they part by 2αk, with a linear coefficient α of 0.09 eV Å roughly along [0 0 1] and next to nothing across it. The spins keep mostly to one axis, roughly along [0 3 −2]. Their component along it makes up 100% of their squared length, with each direction of k weighted by its splitting squared. The points that are equivalent to it, or nearly, have other axes, and over them all the share is 45%. Rashba's pattern makes up 28% of the spins' squared length, with the same weights."]}, "run_times": {"this_property": ["r²SCAN+SOC single point with band energies (9 atoms, 81 k-points, with a search for the band edges over many further k-points): 16 s on 16 vCPUs (Intel Xeon)."]}}